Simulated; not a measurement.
{"material": "amorphous Zr₀.₈Si₀.₂O₂ on Si", "family": "amorphous insulators on silicon, germanium and other cubic channels", "design": {"channel": "Si", "host": "Zr", "guest": "Si", "share": 0.2, "nitrogen": 0}, "what": "one periodic stack of amorphous Zr₀.₈Si₀.₂O₂ and Si(001), with two interfaces", "formula": "Zr32O96Si96", "method": "A stack is periodic, with two abrupt interfaces on Si(001), and has no native oxide, interlayer, hydrogen or fixed charge. The insulator has just enough extra anions to take the electrons of the faces' cut bonds. The insulator was melted and quenched between the faces by the learned potential PET-MAD, with every mass set to 25 u, under restraints that keep the channel whole, its back bonds free of anions, the anions apart and the film unpolarised. Then r²SCAN relaxed it for up to about eight steps at one k-point, with the channel's inner planes held, and lined up the two sides by the potentials at their atoms. The insulator's edges are medians over 6 cells of the glass alone, which PET-MAD quenched and r²SCAN relaxed. They are from PBE0 with 1/ε∞ of exact exchange, in one snapshot of PET-MAD's zero-point and 300 K vibrations. The channel's edges are HSE06's at r²SCAN's lattice, with the valence edge raised as spin–orbit coupling raises r²SCAN's. The code is our DFT code, but for the channel's lattice and spin–orbit shift and the glass's ε∞, which are VASP's.", "check_against_measurements": {"summary": "This method failed its check, against internal photoemission from one group on 12 channels and photoemission from seven groups on silicon. Between channels, a change in the insulator's conduction edge over the channel's valence edge was 0.68 eV off (root mean square), where 0.5 was allowed and predicting no change gives 0.70. A change of insulator was 0.69 eV off for electrons, against 0.64, and 0.87 for holes, against 0.92. Without silica, both were about twice as far off as predicting no change. Against internal photoemission, the conduction edges of insulators other than silica lay 0.5 eV too low on silicon, on average, and 0.5 eV too high on germanium. Barriers for holes were 0.7 eV too high on average, and Al₂O₃'s and HfO₂'s on silicon 0.9 to 2.3 eV too high. Nine of the alloy channels weren't compared, SiGe among them. The channel's gap, which the barrier for electrons subtracts, is unchecked, as are the density, the permittivity and the bonds.", "properties": {}}, "caveats": ["The potential feels no long-range field, and it sets where the ions near the interface end up, and so the interface's dipole. Melting eight pairs again in r²SCAN moved their mean barriers by up to 0.7 eV, and the standard errors leave that out.", "A stack has a gap if r²SCAN gives it over 0.3 eV at its one k-point. The others are averaged in, and the mean is unsound if they are the majority.", "By our own rule, a cell is partly crystallised if its cations' strongest Bragg peak is over half a perfect crystal's. Glassy ones have 0.15 to 0.4 of it, and some lie between.", "The hybrid's gaps of these glasses can miss those of real films by about 2 eV either way. Silica's is 9.9 eV against a measured 8.9 (Afanas'ev and Stesmans, 2000)."], "why_null": "On silicon, melts by this potential put the conduction edges of Al₂O₃, AlN and ZrO₂ 0.9 to 1.7 eV below those from internal photoemission, so such melts' barriers are left null where the cations are mostly Al or mostly Zr.", "against_photoemission": "This very pair wasn't compared. In the check's ZrO₂ on Si, the insulator's conduction edge over the channel's valence edge is 0.57 eV below the median of 3 series of measurements (whose values span 1.0 eV), and the barrier for holes is 0.30 eV above the median of 3 series of measurements (whose values span 0.6 eV). This design may miss by another amount.", "this_stack": {"electron_barrier_ev": null, "hole_barrier_ev": null, "r2scan_gap_at_one_k_point_ev": 1.023}, "mean_of_all_stacks": {"electron_barrier_ev": null, "hole_barrier_ev": null, "percent_with_a_gap": 100.0}, "partly_crystallised": false, "strongest_bragg_peak_of_the_cations": 0.249, "mean_atom_of_the_channel_faces": {"bonds_to_insulator_anions": 2.062, "bonds_to_insulator_cations": 0.0, "bonds_along_the_face": 0.0, "share_with_under_four_bonds": 0.0}, "largest_force_left_ev_angstrom": 0.084, "quench_ps": 13.8, "structure_from_learned_potential": {"lattice_angstrom": [[10.88, 0.0, 0.0], [0.0, 10.88, 0.0], [0.0, 0.0, 31.429]], "sites_fractional": [["Si", 0.9805, 0.9676, 0.4352], ["Si", 0.272, 0.2638, 0.4312], ["Si", 0.9986, 0.529, 0.4378], ["Si", 0.2129, 0.73, 0.4367], ["Si", 0.5049, 0.0265, 0.4326], ["Si", 0.7209, 0.22, 0.4293], ["Si", 0.4886, 0.4584, 0.4359], ["Si", 0.7604, 0.7716, 0.4349], ["Si", 0.1164, 0.3787, 0.3958], ["Si", 0.3736, 0.129, 0.385], ["Si", 0.1204, 0.8684, 0.3886], ["Si", 0.3727, 0.6189, 0.398], ["Si", 0.6199, 0.365, 0.386], ["Si", 0.8766, 0.1176, 0.3921], ["Si", 0.614, 0.875, 0.3927], ["Si", 0.8659, 0.6285, 0.3899], ["Si", 0.9994, 0.2497, 0.3492], ["Si", 0.2463, 0.9969, 0.3462], ["Si", 0.9944, 0.7473, 0.3453], ["Si", 0.2475, 0.4997, 0.3499], ["Si", 0.4981, 0.2475, 0.3423], ["Si", 0.747, 0.9955, 0.3478], ["Si", 0.4937, 0.7444, 0.3497], ["Si", 0.7471, 0.4981, 0.3466], ["Si", 0.125, 0.125, 0.3029], ["Si", 0.375, 0.375, 0.3029], ["Si", 0.125, 0.625, 0.3029], ["Si", 0.375, 0.875, 0.3029], ["Si", 0.625, 0.125, 0.3029], ["Si", 0.875, 0.375, 0.3029], ["Si", 0.625, 0.625, 0.3029], ["Si", 0.875, 0.875, 0.3029], ["Si", 0.0, 0.0, 0.2596], ["Si", 0.25, 0.25, 0.2596], ["Si", 0.0, 0.5, 0.2596], ["Si", 0.25, 0.75, 0.2596], ["Si", 0.5, 0.0, 0.2596], ["Si", 0.75, 0.25, 0.2596], ["Si", 0.5, 0.5, 0.2596], ["Si", 0.75, 0.75, 0.2596], ["Si", 0.125, 0.375, 0.2164], ["Si", 0.375, 0.125, 0.2164], ["Si", 0.125, 0.875, 0.2164], ["Si", 0.375, 0.625, 0.2164], ["Si", 0.625, 0.375, 0.2164], ["Si", 0.875, 0.125, 0.2164], ["Si", 0.625, 0.875, 0.2164], ["Si", 0.875, 0.625, 0.2164], ["Si", 0.0, 0.25, 0.1731], ["Si", 0.25, 0.0, 0.1731], ["Si", 0.0, 0.75, 0.1731], ["Si", 0.25, 0.5, 0.1731], ["Si", 0.5, 0.25, 0.1731], ["Si", 0.75, 0.0, 0.1731], ["Si", 0.5, 0.75, 0.1731], ["Si", 0.75, 0.5, 0.1731], ["Si", 0.125, 0.125, 0.1298], ["Si", 0.375, 0.375, 0.1298], ["Si", 0.125, 0.625, 0.1298], ["Si", 0.375, 0.875, 0.1298], ["Si", 0.625, 0.125, 0.1298], ["Si", 0.875, 0.375, 0.1298], ["Si", 0.625, 0.625, 0.1298], ["Si", 0.875, 0.875, 0.1298], ["Si", 0.0007, 0.9978, 0.0854], ["Si", 0.2506, 0.254, 0.0876], ["Si", 0.9946, 0.5041, 0.0854], ["Si", 0.2486, 0.7551, 0.086], ["Si", 0.5029, 0.9921, 0.0868], ["Si", 0.7534, 0.2529, 0.0863], ["Si", 0.504, 0.4952, 0.0869], ["Si", 0.7511, 0.7484, 0.0829], ["Si", 0.1251, 0.38, 0.0445], ["Si", 0.3813, 0.1269, 0.0482], ["Si", 0.1288, 0.8806, 0.0395], ["Si", 0.3751, 0.6227, 0.0468], ["Si", 0.6401, 0.3863, 0.0425], ["Si", 0.8794, 0.1274, 0.0428], ["Si", 0.6185, 0.8691, 0.0385], ["Si", 0.8729, 0.6204, 0.0367], ["Si", 0.0263, 0.2381, 0.0011], ["Si", 0.2408, 0.0374, 0.0012], ["Si", 0.0287, 0.7308, 0.9959], ["Si", 0.2341, 0.5237, 0.003], ["Si", 0.5305, 0.2308, 0.0085], ["Si", 0.7302, 0.023, 0.0019], ["Si", 0.5001, 0.7173, 0.9966], ["Si", 0.7251, 0.5313, 0.9797], ["O", 0.1694, 0.3064, 0.8894], ["O", 0.3087, 0.8869, 0.6996], ["O", 0.7869, 0.9757, 0.9575], ["O", 0.3063, 0.9996, 0.9561], ["Zr", 0.1471, 0.7926, 0.7222], ["Si", 0.1989, 0.4328, 0.8618], ["Zr", 0.5228, 0.7154, 0.812], ["Zr", 0.0075, 0.7016, 0.6209], ["O", 0.7322, 0.4058, 0.7952], ["O", 0.2978, 0.3872, 0.6372], ["O", 0.6038, 0.5965, 0.6354], ["Zr", 0.7255, 0.0251, 0.8996], ["O", 0.0696, 0.8791, 0.6041], ["O", 0.3849, 0.6166, 0.6657], ["O", 0.2099, 0.8112, 0.8968], ["O", 0.1086, 0.6271, 0.4509], ["Zr", 0.5467, 0.5529, 0.6966], ["Zr", 0.4582, 0.1139, 0.8237], ["O", 0.6029, 0.8175, 0.5839], ["O", 0.1446, 0.6343, 0.981], ["O", 0.992, 0.7795, 0.9481], ["O", 0.1286, 0.0834, 0.6554], ["O", 0.683, 0.4259, 0.6848], ["O", 0.7125, 0.5713, 0.556], ["O", 0.3212, 0.1551, 0.7835], ["Zr", 0.9871, 0.9443, 0.5489], ["O", 0.6006, 0.6172, 0.9793], ["O", 0.1191, 0.54, 0.8862], ["O", 0.0957, 0.9778, 0.8408], ["O", 0.3692, 0.9657, 0.8517], ["Si", 0.7345, 0.3559, 0.9038], ["O", 0.3769, 0.3616, 0.4494], ["O", 0.9966, 0.0708, 0.9159], ["O", 0.2504, 0.3028, 0.5642], ["O", 0.6436, 0.076, 0.8384], ["O", 0.8798, 0.1069, 0.6873], ["O", 0.1967, 0.3264, 0.7188], ["O", 0.2224, 0.1663, 0.4666], ["O", 0.3863, 0.8008, 0.7815], ["O", 0.2401, 0.8189, 0.4772], ["O", 0.8957, 0.4977, 0.6117], ["O", 0.5024, 0.3032, 0.8016], ["Si", 0.0817, 0.6027, 0.7833], ["O", 0.0699, 0.5249, 0.6639], ["O", 0.1661, 0.5991, 0.7387], ["O", 0.8028, 0.9625, 0.5439], ["O", 0.9854, 0.715, 0.7716], ["Zr", 0.0203, 0.8987, 0.8993], ["O", 0.9655, 0.1177, 0.5763], ["O", 0.5326, 0.9021, 0.6577], ["O", 0.7924, 0.6318, 0.8514], ["O", 0.36, 0.5439, 0.5751], ["O", 0.753, 0.3198, 0.5546], ["Zr", 0.1565, 0.1691, 0.5965], ["O", 0.1581, 0.9108, 0.7736], ["O", 0.675, 0.8213, 0.8073], ["O", 0.185, 0.6613, 0.8154], ["Zr", 0.7477, 0.4431, 0.5038], ["O", 0.5686, 0.9404, 0.9122], ["O", 0.0455, 0.2955, 0.6338], ["O", 0.2196, 0.4038, 0.8125], ["O", 0.2985, 0.4854, 0.9571], ["O", 0.9095, 0.5002, 0.4786], ["Zr", 0.2457, 0.8344, 0.8276], ["O", 0.9186, 0.3227, 0.7205], ["O", 0.1429, 0.1463, 0.9878], ["O", 0.536, 0.5372, 0.8094], ["Zr", 0.8461, 0.9198, 0.6829], ["Zr", 0.7058, 0.4396, 0.6115], ["Si", 0.2668, 0.4336, 0.5881], ["O", 0.001, 0.4846, 0.7962], ["Si", 0.0262, 0.4394, 0.6244], ["O", 0.5425, 0.3524, 0.6047], ["O", 0.8422, 0.911, 0.8709], ["O", 0.4199, 0.1973, 0.8805], ["Zr", 0.4478, 0.6747, 0.6076], ["O", 0.7694, 0.2544, 0.6314], ["O", 0.8689, 0.4117, 0.8884], ["Zr", 0.2865, 0.6354, 0.9121], ["O", 0.72, 0.73, 0.4833], ["O", 0.7707, 0.2866, 0.4714], ["O", 0.426, 0.9968, 0.4753], ["O", 0.0548, 0.1279, 0.7619], ["O", 0.3445, 0.821, 0.6001], ["O", 0.5853, 0.4805, 0.4751], ["O", 0.8713, 0.7515, 0.6534], ["O", 0.0414, 0.9825, 0.4838], ["Zr", 0.046, 0.1913, 0.7006], ["Zr", 0.9184, 0.5959, 0.8947], ["O", 0.4506, 0.2794, 0.968], ["O", 0.9965, 0.7431, 0.8615], ["Zr", 0.3247, 0.3255, 0.7686], ["Si", 0.6137, 0.9381, 0.6164], ["Zr", 0.245, 0.4907, 0.6888], ["O", 0.7047, 0.9183, 0.7232], ["O", 0.9464, 0.2268, 0.8339], ["Zr", 0.3524, 0.3124, 0.9192], ["O", 0.5652, 0.1855, 0.6834], ["Si", 0.0475, 0.0054, 0.7914], ["Zr", 0.9809, 0.2393, 0.8969], ["O", 0.7548, 0.1829, 0.76], ["O", 0.6256, 0.1275, 0.9887], ["Zr", 0.8952, 0.3303, 0.7858], ["O", 0.7575, 0.9713, 0.6272], ["O", 0.4116, 0.445, 0.724], ["O", 0.016, 0.9, 0.7054], ["O", 0.8696, 0.871, 0.4447], ["Zr", 0.7478, 0.756, 0.5448], ["O", 0.8188, 0.6002, 0.9461], ["O", 0.1573, 0.7442, 0.6596], ["O", 0.5838, 0.0754, 0.5946], ["Zr", 0.4778, 0.2024, 0.6297], ["Zr", 0.4947, 0.8803, 0.7225], ["Zr", 0.7417, 0.2462, 0.6975], ["O", 0.3389, 0.4714, 0.8793], ["Zr", 0.397, 0.9033, 0.913], ["Zr", 0.2469, 0.0004, 0.4924], ["O", 0.1246, 0.4924, 0.5878], ["Zr", 0.2378, 0.9175, 0.6375], ["O", 0.9033, 0.956, 0.7886], ["O", 0.407, 0.724, 0.8666], ["O", 0.5569, 0.7033, 0.734], ["Zr", 0.7806, 0.146, 0.5802], ["O", 0.6244, 0.3829, 0.8701], ["O", 0.6177, 0.1196, 0.4451], ["O", 0.4059, 0.7419, 0.9536], ["Si", 0.6017, 0.4059, 0.8191], ["O", 0.5255, 0.0102, 0.7673], ["O", 0.1815, 0.028, 0.5511], ["O", 0.7726, 0.2106, 0.9054], ["O", 0.6938, 0.4079, 0.9497], ["O", 0.3262, 0.0959, 0.6185], ["O", 0.9264, 0.7537, 0.5589], ["Zr", 0.859, 0.7743, 0.8196], ["O", 0.9788, 0.3043, 0.9584], ["Zr", 0.7139, 0.0169, 0.7813]]}, "structure_after_r2scan": {"lattice_angstrom": [[10.88, 0.0, 0.0], [0.0, 10.88, 0.0], [0.0, 0.0, 31.429]], "sites_fractional": [["Si", 0.9842, 0.9657, 0.434], ["Si", 0.2761, 0.2642, 0.431], ["Si", 0.0053, 0.5307, 0.4367], ["Si", 0.2182, 0.7298, 0.4356], ["Si", 0.511, 0.0282, 0.4324], ["Si", 0.7257, 0.2191, 0.4281], ["Si", 0.4907, 0.4573, 0.4343], ["Si", 0.7669, 0.7712, 0.4326], ["Si", 0.1197, 0.3782, 0.3961], ["Si", 0.3766, 0.1289, 0.3853], ["Si", 0.1242, 0.8671, 0.388], ["Si", 0.3766, 0.619, 0.3979], ["Si", 0.6228, 0.3642, 0.3856], ["Si", 0.8805, 0.1168, 0.3917], ["Si", 0.6174, 0.8755, 0.3927], ["Si", 0.8708, 0.6274, 0.3891], ["Si", 0.0016, 0.2507, 0.3489], ["Si", 0.2484, 0.9981, 0.346], ["Si", 0.996, 0.7483, 0.3446], ["Si", 0.249, 0.4999, 0.3499], ["Si", 0.4991, 0.2479, 0.3421], ["Si", 0.7488, 0.9964, 0.3475], ["Si", 0.4955, 0.7453, 0.3494], ["Si", 0.7485, 0.4984, 0.3462], ["Si", 0.125, 0.125, 0.3029], ["Si", 0.375, 0.375, 0.3029], ["Si", 0.125, 0.625, 0.3029], ["Si", 0.375, 0.875, 0.3029], ["Si", 0.625, 0.125, 0.3029], ["Si", 0.875, 0.375, 0.3029], ["Si", 0.625, 0.625, 0.3029], ["Si", 0.875, 0.875, 0.3029], ["Si", 0.0, 0.0, 0.2596], ["Si", 0.25, 0.25, 0.2596], ["Si", 0.0, 0.5, 0.2596], ["Si", 0.25, 0.75, 0.2596], ["Si", 0.5, 0.0, 0.2596], ["Si", 0.75, 0.25, 0.2596], ["Si", 0.5, 0.5, 0.2596], ["Si", 0.75, 0.75, 0.2596], ["Si", 0.125, 0.375, 0.2164], ["Si", 0.375, 0.125, 0.2164], ["Si", 0.125, 0.875, 0.2164], ["Si", 0.375, 0.625, 0.2164], ["Si", 0.625, 0.375, 0.2164], ["Si", 0.875, 0.125, 0.2164], ["Si", 0.625, 0.875, 0.2164], ["Si", 0.875, 0.625, 0.2164], ["Si", 0.0, 0.25, 0.1731], ["Si", 0.25, 0.0, 0.1731], ["Si", 0.0, 0.75, 0.1731], ["Si", 0.25, 0.5, 0.1731], ["Si", 0.5, 0.25, 0.1731], ["Si", 0.75, 0.0, 0.1731], ["Si", 0.5, 0.75, 0.1731], ["Si", 0.75, 0.5, 0.1731], ["Si", 0.125, 0.125, 0.1298], ["Si", 0.375, 0.375, 0.1298], ["Si", 0.125, 0.625, 0.1298], ["Si", 0.375, 0.875, 0.1298], ["Si", 0.625, 0.125, 0.1298], ["Si", 0.875, 0.375, 0.1298], ["Si", 0.625, 0.625, 0.1298], ["Si", 0.875, 0.875, 0.1298], ["Si", 0.0005, 0.9987, 0.0855], ["Si", 0.2504, 0.2539, 0.0876], ["Si", 0.9944, 0.5049, 0.0853], ["Si", 0.249, 0.7552, 0.0861], ["Si", 0.5012, 0.9934, 0.0869], ["Si", 0.7518, 0.2546, 0.0859], ["Si", 0.5039, 0.4955, 0.0868], ["Si", 0.751, 0.7485, 0.0831], ["Si", 0.1254, 0.38, 0.0441], ["Si", 0.3798, 0.1275, 0.0476], ["Si", 0.1299, 0.8814, 0.0395], ["Si", 0.3755, 0.6239, 0.0462], ["Si", 0.6383, 0.3882, 0.0411], ["Si", 0.8782, 0.1277, 0.0428], ["Si", 0.617, 0.8699, 0.0387], ["Si", 0.8735, 0.623, 0.0364], ["Si", 0.0254, 0.2375, 0.0013], ["Si", 0.24, 0.037, 0.0013], ["Si", 0.029, 0.7334, 0.9966], ["Si", 0.234, 0.5253, 0.0028], ["Si", 0.5285, 0.2321, 0.0085], ["Si", 0.7281, 0.0238, 0.0025], ["Si", 0.503, 0.7178, 0.9961], ["Si", 0.7272, 0.5281, 0.9831], ["O", 0.1687, 0.3101, 0.8879], ["O", 0.3212, 0.9037, 0.6935], ["O", 0.783, 0.9769, 0.9573], ["O", 0.3039, 0.0011, 0.9552], ["Zr", 0.1736, 0.8069, 0.7183], ["Si", 0.2012, 0.4354, 0.8602], ["Zr", 0.5152, 0.7177, 0.808], ["Zr", 0.0187, 0.705, 0.6182], ["O", 0.7356, 0.4034, 0.7931], ["O", 0.2778, 0.4104, 0.6339], ["O", 0.5994, 0.5925, 0.6322], ["Zr", 0.7273, 0.0313, 0.9001], ["O", 0.0723, 0.8832, 0.6019], ["O", 0.3856, 0.6225, 0.6644], ["O", 0.2105, 0.8128, 0.8959], ["O", 0.1136, 0.6288, 0.4514], ["Zr", 0.5458, 0.5532, 0.6943], ["Zr", 0.4596, 0.1142, 0.8231], ["O", 0.6121, 0.8086, 0.5806], ["O", 0.1429, 0.6345, 0.9807], ["O", 0.9926, 0.7844, 0.9486], ["O", 0.1365, 0.0919, 0.6511], ["O", 0.6767, 0.4198, 0.6823], ["O", 0.7169, 0.5675, 0.5539], ["O", 0.3252, 0.1563, 0.7816], ["Zr", 0.9913, 0.9464, 0.5456], ["O", 0.6061, 0.6217, 0.9793], ["O", 0.1219, 0.5435, 0.8842], ["O", 0.0946, 0.9791, 0.8397], ["O", 0.3694, 0.9648, 0.8493], ["Si", 0.7345, 0.3626, 0.9031], ["O", 0.3808, 0.3613, 0.4498], ["O", 0.9849, 0.0741, 0.913], ["O", 0.2322, 0.3226, 0.5606], ["O", 0.6453, 0.0796, 0.8364], ["O", 0.8856, 0.1055, 0.6833], ["O", 0.1966, 0.3303, 0.7174], ["O", 0.229, 0.1678, 0.4676], ["O", 0.3761, 0.8004, 0.7769], ["O", 0.248, 0.8199, 0.476], ["O", 0.8816, 0.488, 0.6143], ["O", 0.5046, 0.3056, 0.8005], ["Si", 0.0716, 0.6097, 0.7791], ["O", 0.0645, 0.5312, 0.6635], ["O", 0.1585, 0.6174, 0.7347], ["O", 0.8091, 0.9695, 0.5405], ["O", 0.9621, 0.7103, 0.7732], ["Zr", 0.0192, 0.9011, 0.8991], ["O", 0.9708, 0.1224, 0.5729], ["O", 0.5451, 0.8972, 0.6535], ["O", 0.7916, 0.6319, 0.8547], ["O", 0.3456, 0.5593, 0.5721], ["O", 0.75, 0.3199, 0.5522], ["Zr", 0.1583, 0.1799, 0.5925], ["O", 0.1535, 0.9125, 0.7722], ["O", 0.6683, 0.8213, 0.8065], ["O", 0.1741, 0.6671, 0.8118], ["Zr", 0.7521, 0.4423, 0.4999], ["O", 0.5647, 0.9556, 0.9109], ["O", 0.0444, 0.2998, 0.632], ["O", 0.2253, 0.4062, 0.8112], ["O", 0.2994, 0.489, 0.9563], ["O", 0.9161, 0.5016, 0.4778], ["Zr", 0.2412, 0.8347, 0.8263], ["O", 0.9198, 0.3199, 0.716], ["O", 0.14, 0.1437, 0.987], ["O", 0.5408, 0.5402, 0.8063], ["Zr", 0.8574, 0.9176, 0.6817], ["Zr", 0.6985, 0.4357, 0.6081], ["Si", 0.2493, 0.4522, 0.585], ["O", 0.0078, 0.4788, 0.7887], ["Si", 0.0172, 0.4434, 0.6252], ["O", 0.5317, 0.3496, 0.6045], ["O", 0.839, 0.9133, 0.871], ["O", 0.4162, 0.1994, 0.8788], ["Zr", 0.4455, 0.6786, 0.6058], ["O", 0.7526, 0.2422, 0.6275], ["O", 0.8709, 0.4158, 0.8883], ["Zr", 0.2885, 0.6369, 0.9117], ["O", 0.723, 0.7225, 0.4804], ["O", 0.7802, 0.2849, 0.4702], ["O", 0.4338, 0.9974, 0.4757], ["O", 0.0514, 0.1306, 0.7608], ["O", 0.3551, 0.8323, 0.5964], ["O", 0.5878, 0.4807, 0.4738], ["O", 0.8855, 0.75, 0.6531], ["O", 0.0477, 0.9849, 0.4826], ["Zr", 0.0492, 0.1906, 0.6981], ["Zr", 0.9216, 0.5992, 0.8973], ["O", 0.4512, 0.281, 0.967], ["O", 0.9943, 0.7473, 0.8622], ["Zr", 0.3275, 0.3264, 0.7671], ["Si", 0.6287, 0.9283, 0.6123], ["Zr", 0.2409, 0.4956, 0.6883], ["O", 0.7111, 0.9195, 0.721], ["O", 0.9487, 0.2328, 0.8325], ["Zr", 0.3516, 0.3138, 0.919], ["O", 0.5693, 0.1712, 0.6834], ["Si", 0.0446, 0.0072, 0.7905], ["Zr", 0.9805, 0.2451, 0.8961], ["O", 0.7591, 0.1806, 0.7568], ["O", 0.6253, 0.1296, 0.9891], ["Zr", 0.8983, 0.327, 0.7824], ["O", 0.7706, 0.9601, 0.6247], ["O", 0.4091, 0.4507, 0.7225], ["O", 0.0325, 0.9061, 0.702], ["O", 0.8749, 0.869, 0.4466], ["Zr", 0.7537, 0.7462, 0.5412], ["O", 0.8257, 0.5961, 0.9484], ["O", 0.1703, 0.7513, 0.6553], ["O", 0.5961, 0.0618, 0.5889], ["Zr", 0.4988, 0.1871, 0.6261], ["Zr", 0.5062, 0.8863, 0.7181], ["Zr", 0.7436, 0.2425, 0.6939], ["O", 0.3405, 0.4734, 0.8786], ["Zr", 0.3964, 0.9075, 0.912], ["Zr", 0.2559, 0.0006, 0.4916], ["O", 0.1054, 0.511, 0.5867], ["Zr", 0.2413, 0.9281, 0.6312], ["O", 0.9018, 0.9566, 0.7879], ["O", 0.4026, 0.7244, 0.8628], ["O", 0.556, 0.7073, 0.7308], ["Zr", 0.7855, 0.1446, 0.5738], ["O", 0.6265, 0.3891, 0.8683], ["O", 0.6224, 0.1217, 0.446], ["O", 0.4119, 0.7444, 0.9516], ["Si", 0.6049, 0.4087, 0.8172], ["O", 0.5284, 0.0094, 0.7656], ["O", 0.1877, 0.0293, 0.5516], ["O", 0.7712, 0.2165, 0.9039], ["O", 0.6924, 0.4118, 0.9487], ["O", 0.3341, 0.1107, 0.6147], ["O", 0.9313, 0.7557, 0.5569], ["Zr", 0.8507, 0.7727, 0.8215], ["O", 0.9801, 0.3038, 0.9579], ["Zr", 0.7152, 0.0179, 0.7802]]}, "definitions": "The barrier for holes is the channel's valence edge less the insulator's, and that for electrons is the insulator's conduction edge less the channel's. By our own rule, the glass's valence edge passes over one filled level for every 20 anions, which in oxides usually puts it 0.2 to 0.7 eV under the highest, and with nitrogen can put it further. Its conduction edge passes over up to as many empty levels that are spread over fewer than ten atoms.", "run_times": ["r²SCAN and HSE06 on the channel's crystal in our DFT code (8 atoms): 26 s on 16 vCPUs (Intel Xeon).", "melt, quench and vibrations of the glass with PET-MAD, 6 runs (105 atoms): 1,976 to 2,163 s each on 4 vCPUs (AMD EPYC).", "r²SCAN relaxation of the glass in our DFT code, 6 runs (105 atoms): 172 to 545 s each on 16 vCPUs (AMD EPYC, Intel Xeon).", "levels of the glass in our DFT code, once with HSE06 and twice with dielectric-dependent PBE0, 6 runs (105 atoms): 219 to 463 s each on 16 vCPUs (AMD EPYC, Intel Xeon).", "melt and quench of the insulator on the channel with PET-MAD, 10 runs (224 atoms): 562 to 1,239 s each on 16 vCPUs (AMD EPYC, Intel Xeon).", "r²SCAN relaxation of the stack in our DFT code, 10 runs (224 atoms): 140 to 403 s each on 16 vCPUs (AMD EPYC, Intel Xeon)."]}